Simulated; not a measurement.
{"formula": "Ba2SrWO6", "space_group": "C2/m", "property": "electronic permittivity and Born charges", "method": {"name": "HSE06 perturbation theory, with the ions held, on the structure from r²SCAN", "program": "dft", "known_error": "In our tests of HSE06 on 19 crystals without moments, the electronic permittivity was typically 2% from the measured one, and at worst 35% too low."}, "notes": ["The indices and the reflectance, at normal incidence, hold well below the gap and above the vibrations, and the polarisability is by Clausius and Mossotti's relation. A single permittivity is a mean over directions, and the single index and the reflectance follow from the mean electronic permittivity. The principal indices are listed lowest first, and the birefringence is their spread.", "Tensors have x along a and y in the plane of a and b, and a Born tensor is that of the atom at its site's listed position, with a row for each direction of the field. An element's sites are numbered in the structure's order.", "The structure's stability wasn't tested in HSE06.", "The values leave out spin–orbit coupling.", "The remaining notes are on the crystal's structure and ground state.", "In a wide-gap oxide of Ti, V, Nb, Ta, Mo or W, the gap in r²SCAN is typically 0 to 15% below the measured edge of absorption, by our tests."], "values": {"electronic_permittivity": 3.9, "refractive_index": 1.98, "principal_refractive_indices": [1.973, 1.973, 1.982], "birefringence": 0.009, "reflectance_below_the_gap": 0.108, "electronic_polarisability_Å3_per_formula_unit": 18.6, "electronic_permittivity_tensor": [[3.91, 0, -0.02], [0, 3.89, 0], [-0.02, 0, 3.91]], "born_charges_e": [{"site": "Ba", "mean": 2.72, "tensor": [[2.69, 0, 0], [0, 2.72, 0], [-0.19, 0, 2.75]]}, {"site": "Sr", "mean": 3.05, "tensor": [[3.0, 0, -0.27], [0, 2.97, 0], [0.23, 0, 3.17]]}, {"site": "W", "mean": 7.15, "tensor": [[7.31, 0, -0.16], [0, 7.1, 0], [0.27, 0, 7.05]]}, {"site": "O1", "mean": -2.61, "tensor": [[-2.84, 0, -1.14], [0, -1.7, 0], [-1.21, 0, -3.29]]}, {"site": "O2", "mean": -2.61, "tensor": [[-2.51, 0.92, 0.68], [0.92, -3.03, -0.76], [0.58, -0.73, -2.29]]}]}, "structure": {"cell": {"a": 10.444, "b": 6.036, "c": 6.138, "beta": 125.03}, "sites": [["Ba", "4i", 0.2477, 0, 0.7409], ["Sr", "2a", 0, 0, 0], ["W", "2d", 0, 0.5, 0.5], ["O", "4i", 0.2815, 0, 0.2089], ["O", "8j", 0.0404, 0.2749, 0.3233]], "relaxed_in": "r²SCAN", "starting_structure": "a calculated one from the Materials Project"}, "ground_state": {"method": "r²SCAN", "program": "dft", "energy_above_hull_meV_per_atom": 0, "magnetic_order": "none"}, "notes_on_the_results": {"notes": ["The field's first k-mesh was too coarse, so HSE06's response is from a finer one."]}, "run_times": {"this_property": ["HSE06 single point (10 atoms, 16 k-points): 10 s on 16 vCPUs (AMD EPYC).", "HSE06 DFPT permittivity and Born charges with their ground state, 2 runs (10 atoms): 4.1 min (16 k-points) and 17 min (4×4×4 k-mesh, 4×4×4 k-mesh for the field's response in a reduced basis, 288-point k-mesh for the sum of the electric susceptibility, 2×2×2 k-mesh for the exact exchange in that response) on 16 vCPUs (AMD EPYC).", "Together these used 5.7 vCPU-hours."]}}